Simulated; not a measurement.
{"formula": "TaS2", "space_group": "R-3m", "property": "pair of antisites", "of": {"defect": "S and Ta on each other's sites", "charge": 0}, "method": {"name": "r²SCAN+rVV10 supercell, relaxed in a fixed cell", "program": "dft", "known_error": "It wasn't checked against measurement; in seven tests a larger cell changed it by up to 0.34 eV, and may change it by more where the two atoms aren't neighbours or leave their sites."}, "notes": ["An element's sites are numbered in the order in which the structure lists them.", "The values leave out spin–orbit coupling."], "structure": {"cell": {"a": 3.365, "c": 36.176}, "sites": [["Ta", "6c", 0, 0, 0.0824], ["S", "6c", 0, 0, 0.2089], ["S", "6c", 0, 0, 0.3738]], "relaxed_in": "r²SCAN+rVV10", "starting_structure": "a calculated one from the Materials Project"}, "values": {"energy_to_exchange_two_nearby_atoms_eV": null}, "ground_state": {"method": "r²SCAN+rVV10", "program": "dft", "energy_above_hull_meV_per_atom": 26, "magnetic_order": "none"}, "notes_on_the_results": {"notes": ["Its energy isn't settled. Of the 20 atoms over 5.4 Å away, it moves 3 by more than the 0.5 Å that is allowed. The largest such move is S's 1.74 Å, so the supercell may be too small for it, or the crystal unstable. The crystal itself has a lower form, into which the defect lets it relax. With both atoms back on their own sites, the supercell of 54 atoms relaxes to 6 meV per atom under the crystal, or 0.31 eV in all. There Ta has moved furthest, by 1.14 Å, and to within 0.1 Å the space group is C2/m. In a metal, so small a gain may come from the sampling of k-points. A pair that lies 4.41 eV above the cheapest fails a check. Of the 16 atoms over 5.4 Å away, it moves 8 by more than the 0.5 Å that is allowed. The largest such move is Ta's 1.93 Å, so the supercell may be too small for it, or the crystal unstable. The crystal itself has a lower form, into which the defect lets it relax. With both atoms back on their own sites, the supercell of 54 atoms relaxes to 5 meV per atom under the crystal, or 0.28 eV in all. There Ta has moved furthest, by 0.19 Å, and to within 0.1 Å the space group is C2/m. In a metal, so small a gain may come from the sampling of k-points. The electrons or holes that it frees crowd the bands of so small a supercell, which can make its energy far too high. In a supercell of 54 atoms that repeats every 10.1 Å, the calculation gave 2.65 eV for the exchange of S2–Ta (2.47 Å). The swap is set against the supercell relaxed without it, which lies 0.31 eV under the undistorted crystal. A lone swap's energy in this crystal may be very different, so nothing here counts as a value.", "The remaining notes are on the crystal's structure and ground state.", "The crystal lies 26 meV per atom above another structure of this formula, a measured one (COD 9007815) in space group P6_3/mmc."]}, "run_times": {"this_property": ["The learned potential PET-OMat, relaxations of a supercell with an antisite pair, 2 runs (54 atoms): 32 s (2 defect positions) and 65 s (3 defect positions) on 16 vCPUs (AMD EPYC).", "r²SCAN+rVV10 relaxation in a fixed cell, 10 runs (54 atoms, 18 k-points): from 59 s (8 steps) to 3.7 min (28 steps) on 16 vCPUs (AMD EPYC), summing to 21 min.", "r²SCAN+rVV10 single point, 20 runs (54 atoms): from 35 s to 4.3 min (both of those: 18 k-points, spin-polarised) on 16 vCPUs, summing to 31 min.", "r²SCAN+rVV10 single point, 2 runs (6 atoms): 12 s (162 k-points) and 25 s (1,296 k-points) on 4 vCPUs (AMD EPYC).", "Together these used 14 vCPU-hours.", "Its runs, timed or not, include those on the perfect crystal."]}}